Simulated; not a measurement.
{"formula": "TbZn", "space_group": "Pm-3m", "property": "phonon-limited electrical resistivity", "method": {"name": "An attempt at harmonic phonons and their coupling to the electrons by linear response in r²SCAN, without spin–orbit coupling, and then at the Boltzmann equation, whose result our own script scales to the converged plasma energy", "program": "our DFT code", "known_error": "In our tests it gave 0.35 to 1.6 times the measured resistivities of 37 compounds, and typically 0.85 times, but no crystal in those tests has 4f moments."}, "notes": ["Our DFT code relaxed the crystal again in r²SCAN, where its volume is the same. Linear response gave its harmonic phonons and their coupling to the electrons, on a mesh that stands for a supercell 15 Å wide. The electrons' smearing of 0.4 eV, with which the phonons were calculated, can hide a weak charge-density wave. For the sums over the Fermi surface, the phonons and their coupling were interpolated onto a much denser mesh.", "The remaining notes are on the crystal's structure and ground state.", "Tb is calculated as trivalent, with its 4f electrons held in the core, so their moment and levels are left out. Its PAW file is pslibrary's, regenerated with an added f projector that was set by agreement with VASP."], "caution": "Some of these results are doubtful; see the notes after them.", "values": {"resistivity_300K_microohm_cm": null}, "structure": {"cell": {"a": 3.561}, "sites": [["Tb", "1a", 0, 0, 0], ["Zn", "1b", 0.5, 0.5, 0.5]], "relaxed_in": "r²SCAN", "starting_structure": "a measured one from the Crystallography Open Database"}, "ground_state": {"method": "r²SCAN", "program": "our DFT code", "energy_above_hull_meV_per_atom": 0, "magnetic_order_without_4f_moments": "ferromagnetic", "kind_of_order_is_decided_in_this_method": false}, "notes_on_the_results": {"notes": ["No value is given. The ground state has moments, which a run in PBEsol didn't keep, and this calculation is of the crystal without them.", "The run's numbers follow all the same. They may be far off.", "By the Boltzmann equation, phonons give a perfect crystal 77.5 μΩ cm at 300 K.", "Carriers, in r²SCAN: a plasma energy of 4.18 eV, 1.50 states per eV per atom at the Fermi level, and a root mean square speed of 0.32 × 10⁶ m/s. The density of states is averaged over much less than 0.1 eV, and a mean over that range differs from it.", "Scattering: λ = 1.05, and λ_tr = 1.29 with each collision counted by how much it turns the current. Half of λ_tr comes from phonons under 11.7 meV. The lifetime, by Drude's formula, is 3.61 fs.", "In μΩ cm, the resistivity is 1207 λ_tr over the square of the plasma energy in eV, times 0.98 for how fully 300 K excites the phonons, and times 0.89 for the rest: the current favours the states that scatter least, and the bands change within kT of the Fermi level. With only the temperature and the phonons' excitation changed, as in Ziman's formula, it rises by 0.345% per K at 300 K, and falls to 15.7 μΩ cm at 77 K, where that formula errs high. Half of the resistivity at 77 K comes from phonons under 10.1 meV.", "The mean free path, weighted by the current, is 1.80 nm. That is so short that a real crystal's resistivity would begin to saturate, below this value. A square wire 8 nm wide along an edge of the cubic cell would have 92.6 μΩ cm, if its walls scatter every electron diffusely. Wires in other directions may differ: in our two tests on cubic metals, they gave up to 7% more in NiAl, and about twice as much in ReO₃.", "By Drude's formula, the resistivity is scaled from the plasma energy on the Fermi surface's mesh to the converged one. The mean free path isn't scaled, and its change with the mesh isn't given. With an eighth of the points on the mesh for the Fermi surface, the resistivity comes out 2% lower, and the wire's differs by 2%. The full mesh's density of states is within 3% of the converged one. The phonons' own mesh wasn't refined. At q = (0.5, 0, 0) and q = (0.5, 0.5, 0) in the reciprocal axes of the cell that is given, where a distortion would double the primitive cell, the phonons are merely interpolated, so an instability there could be missed.", "The Fermi level lies on a narrow peak, where the density of states is 57% above its mean over about 0.2 eV either way. The smeared phonons don't feel that peak, and scattering would wash it out, so λ may be too high. The 4f moments of Tb, which would scatter the carriers too, are left out.", "The remaining notes are on the crystal's structure and ground state.", "The magnetic order is undecided, since the lowest states are too close to rank with confidence. DFT often gives a metal weak moments, outside its 4f shells, that the real one lacks, so this one's may not be real. In the real crystal, ordered 4f spins can induce such weak moments, and set their order."]}, "run_times": {"this_property": ["Our DFT code, r²SCAN single point (2 atoms, 256 k-points): 5 s on 4 vCPUs (Intel Xeon).", "Our DFT code, r²SCAN relaxation, 2 runs (2 atoms): 6 s (2,048 k-points, 3 steps) and 7 s (4,394 k-points, 2 steps) on 4 vCPUs (Intel Xeon).", "Our DFT code, r²SCAN DFPT electron–phonon coupling with its ground state, Boltzmann resistivity and Eliashberg equations (2 atoms, 1,458 k-points, 54-point q-mesh, 27,648-point fine k- and q-mesh): 2.1 min on 16 vCPUs (AMD EPYC).", "Together these used 34 vCPU-minutes."]}}